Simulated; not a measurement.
{"formula": "Fe2OF2", "space_group": "C2/c", "property": "band gap", "method": {"name": "HSE06, without phonons or spin–orbit coupling", "program": "dft", "known_error": "In our tests on 44 magnetic insulators of 3d metals, HSE06 missed the measured gap, mostly an edge of absorption, by 0.7 eV on average, and was usually too wide."}, "notes": ["Excitations within a partly filled d shell can absorb light far below this gap.", "Coordinates of k are in the reciprocal axes of the conventional cell.", "The remaining notes are on the crystal's structure and ground state.", "r²SCAN+U can choose the wrong magnetic order, or give one to a crystal that really has none."], "caution": "The crystal's structure or ground state is in some doubt; see the notes after the results.", "structure": {"cell": {"a": 9.315, "b": 5.336, "c": 14.155, "beta": 91.74}, "sites": [["Fe", "8f", 0.0094, 0.0387, 0.3525], ["Fe", "8f", 0.1372, 0.4549, 0.6881], ["Fe", "8f", 0.1521, 0.4996, 0.4793], ["O", "4e", 0, 0.7841, 0.25], ["O", "8f", 0.0145, 0.3676, 0.0902], ["F", "8f", 0.1758, 0.1987, 0.2557], ["F", "8f", 0.1598, 0.1621, 0.5767], ["F", "8f", 0.1914, 0.1335, 0.9208]], "relaxed_in": "r²SCAN+U (U = 2.5 eV on Fe)", "starting_structure": "a calculated one from the Materials Project"}, "values": {"band_gap_eV": 2.73, "gap_type": "indirect", "valence_top_at": "zone-boundary point k = (0.5, 0.5, 0)", "conduction_bottom_at": "Γ", "least_direct_gap_eV": 2.8, "least_direct_gap_at": "Γ", "sizes_of_the_largest_moments_within_atomic_spheres_μB": {"Fe": 3.41}}, "ground_state": {"method": "r²SCAN+U", "program": "dft", "energy_above_hull_meV_per_atom": 43, "band_gap_eV": 2.08, "magnetic_order": "antiferromagnetic"}, "notes_on_the_results": {"notes": ["The remaining notes are on the crystal's structure and ground state.", "The lowest calculated mixture of competing phases rests on the fitted energy of Fe, with which that metal's compounds are usually off by 0.1 eV for each of its atoms, and seldom by over 0.3. Alloys and other metal-rich compounds of Fe are left out in r²SCAN+U, and one of them might lower the mixture."]}, "run_times": {"this_property": ["HSE06 single point with band energies (30 atoms, 30 k-points, bands at 4 k-points, spin-polarised): 3.4 min on 16 vCPUs (AMD EPYC)."]}}